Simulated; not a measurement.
{"formula": "Tl5UTe5", "space_group": "P-1", "property": "electric field gradients and quadrupole couplings", "method": {"name": "r²SCAN+rVV10", "program": "dft", "known_error": "In our tests on 74 crystals, none a known magnet or with a U, 83 quadrupole couplings lay typically 10% from the measured ones, but small ones can be far off, and in four salts with nearly degenerate d orbitals Fe's Mössbauer splittings were mostly 1.6 to 3 times too large."}, "notes": ["The gradients are for atoms at rest. Vzz is the tensor's principal value of largest size. A site's number counts its element's sites in the structure's order.", "Spin–orbit coupling is left out, which can move the gradients at and beside Tl, U and Te. In our tests it moved some heavy elements' by next to nothing, and Bi's in Bi₂Se₃ by over half.", "We haven't compared a gradient at Tl1, Tl2 and Tl3 with measurement, so the known error doesn't cover it.", "The gradients are those of the magnetic state, whose order, uneven filling of the orbitals or slight distortion can give a site a gradient or an asymmetry that the structure's symmetry forbids. Where it makes a site's atoms differ, the largest is given.", "The remaining notes are on the crystal's structure and ground state.", "A partly filled 5f shell has several states in r²SCAN, and a calculation can end in one that is up to 0.1 eV per atom above the lowest, with another gap and another ranking of the magnetic orders. An order of the 5f electrons can distort a crystal far more here than it really does: in our tests it strained a cubic one by 3.5%.", "The ground state's moments on uranium are the spins alone, without the orbital moments that spin–orbit coupling brings. The real moments on uranium, and their order, may be quite different, or they may vanish.", "r²SCAN+rVV10 can choose the wrong magnetic order, or give one to a crystal that really has none."], "caution": "Some of these results are doubtful; see the notes after them.", "structure": {"cell": {"a": 6.444, "b": 7.953, "c": 9.417, "alpha": 107.37, "beta": 97.39, "gamma": 113.05}, "sites": [["Tl", "1a", 0, 0, 0], ["Tl", "2i", 0.2577, 0.6078, 0.1839], ["Tl", "2i", 0.3862, 0.7081, 0.7137], ["U", "1b", 0, 0, 0.5], ["Te", "1f", 0.5, 0, 0.5], ["Te", "2i", 0.1427, 0.3257, 0.3833], ["Te", "2i", 0.2007, 0.2978, 0.8168]], "relaxed_in": "r²SCAN+rVV10", "starting_structure": "a calculated one from the Alexandria database"}, "values": {"sites": {"Tl1": {"Vzz_1e21_V_per_m2": 29.1, "asymmetry": 0.67}, "Tl2": {"Vzz_1e21_V_per_m2": 11.4, "asymmetry": 0.45}, "Tl3": {"Vzz_1e21_V_per_m2": -7.75, "asymmetry": 0.47}, "U": {"Vzz_1e21_V_per_m2": null}, "Te1": {"Vzz_1e21_V_per_m2": 5.74, "asymmetry": 0.14, "Vzz_axis": "towards a neighbouring Tl"}, "Te2": {"Vzz_1e21_V_per_m2": 6.5, "asymmetry": 0.24, "Vzz_axis": "at 67° to its shortest bond (to U)"}, "Te3": {"Vzz_1e21_V_per_m2": -9.86, "asymmetry": 0.88, "Vzz_axis": "at 17° to its shortest bond (to U)"}}}, "ground_state": {"method": "r²SCAN+rVV10", "program": "dft", "energy_above_hull_meV_per_atom": 101, "magnetic_order": "antiferromagnetic"}, "notes_on_the_results": {"notes": ["In 10²¹ V/m², Vzz comes out as +31.8 (asymmetry 0.41) at U. That isn't given as a value, since the f shell may be partly filled, and this calculation can't be relied on for which of its orbitals are filled.", "By Löwdin's projections, Te1's p orbital along the axis of Vzz holds 1.41 electrons, and the two across it 1.47 each on average; Te2's p orbital along the axis of Vzz holds 1.41 electrons, and the two across it 1.43 each on average; Te3's p orbital along the axis of Vzz holds 1.43 electrons, and the two across it 1.41 each on average. These counts move charge from anions to cations, so they compare only between sites with like neighbours, and to about 0.03 electron. In our tests an imbalance of under 0.2 electron followed the gradient poorly.", "Where the asymmetry is near 1, Vzz's sign and axis say little.", "The remaining notes are on the crystal's structure and ground state.", "The crystal's relaxation began in space group C2/m with 11 atoms in the primitive cell, and didn't keep that symmetry.", "The ground state's band edges weren't searched for again with spin–orbit coupling, so its gap with that may be too wide.", "In r²SCAN+rVV10, a gap as narrow as this crystal's is often half the real one, or less."]}, "run_times": {"this_property": ["r²SCAN+rVV10 single point with electric field gradients (22 atoms, 60 k-points, spin-polarised): 5.3 min on 16 vCPUs (Intel Xeon).", "r²SCAN+rVV10 single point (22 atoms, 60 k-points, spin-polarised): 3.9 min on 16 vCPUs (Intel Xeon).", "Together these used 2.5 vCPU-hours."]}}